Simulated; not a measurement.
{"formula": "PdAu6In", "space_group": "Amm2", "property": "orbital make-up of the electronic states", "method": {"name": "r²SCAN, with Löwdin's projections of the states", "program": "our DFT code", "known_error": "In our tests on 61 crystals, our DFT code and VASP agreed within 0.05 eV on a centre and 1 point on a share nine times in ten, but another choice of orbitals often changes a share by 10 to 60% of itself, and typically moves a centre by 0.1 eV, or by 0.3 for an early metal's d and 0.7 for a metal's p."}, "notes": ["Our DFT code projects the states on free atoms' orbitals, made orthogonal by Löwdin's method, and our own script averages over energy, so counts and shares are approximate.", "A shell's centre is the mean energy of the middle 80% of its filled states, over all its element's atoms, and its marks are the means around their 10% and 90% points. Its count includes its share of the bonds, so a formally empty shell has one too.", "Energies are from the Fermi level, and states are counted down to −12 eV, or −17 for In 5s and In 5p. A shell may have gaps between its marks, so its centre is a mean and needn't be a level. Weight in a distant band can pull a mark far out, and the centre too.", "Densities of states are of both spins, and are converged to about 5%, except beside narrow peaks and in dips. Those at the Fermi level are averaged over about 0.1 eV, so beside a steep edge they take in its tail.", "The rest of the states lies in shells that aren't named, such as most elements' outer s, or in no orbital, as between the atoms. Most metals' empty p shells aren't projected on, so their neighbours' counts and shares take in part of that weight.", "These states are calculated without spin–orbit coupling, which would split Au 5d and In 5p."], "values": {"filled_shells": {"Pd 4d": {"electrons_per_atom": 9.5, "centre_eV": -2.43, "lower_mark_eV": -5.0, "upper_mark_eV": -1.3}, "Au 5d": {"electrons_per_atom": 9.7, "centre_eV": -4.46, "lower_mark_eV": -6.3, "upper_mark_eV": -2.4}, "In 5s": {"electrons_per_atom": 1.3, "centre_eV": -6.23, "lower_mark_eV": -9.0, "upper_mark_eV": -1.0}, "In 5p": {"electrons_per_atom": 2.4, "centre_eV": -4.23, "lower_mark_eV": -7.4, "upper_mark_eV": -0.5}}, "states_at_the_fermi_level_per_eV_per_atom": 0.33, "mean_states_per_eV_per_atom_in_ranges_from_the_fermi_level": {"−1.5 to 0 eV": 0.39, "−0.3 to 0 eV": 0.32, "0 to 0.3 eV": 0.33, "0 to 1.5 eV": 0.29}, "shares_at_the_fermi_level_percent": {"Au 5d": 24, "In 5p": 20, "Pd 4d": 14, "In 5s": 4, "the rest": 39}, "states_at_the_fermi_level_per_eV_per_atom_of_its_element": {"Pd 4d": 0.37, "Au 5d": 0.1, "In 5s": 0.1, "In 5p": 0.51}}, "structure": {"cell": {"a": 4.858, "b": 5.741, "c": 10.06}, "sites": [["Pd", "2a", 0, 0, 0], ["Au", "2b", 0.5, 0, 0.1619], ["Au", "2b", 0.5, 0, 0.6638], ["Au", "4d", 0, 0.25, 0.2494], ["Au", "4e", 0.5, 0.2468, 0.9139], ["In", "2a", 0, 0, 0.4984]], "relaxed_in": "r²SCAN", "starting_structure": "a calculated one from the Alexandria database"}, "ground_state": {"method": "r²SCAN", "program": "our DFT code", "energy_above_hull_meV_per_atom": 22, "magnetic_order": "none"}, "notes_on_the_results": {"notes": ["Within 1.5 eV of the Fermi level the density of states, per eV and atom and averaged over about 0.1 eV, is highest (0.81) at the lower end of that range. Within 1.5 eV of the Fermi level it is lowest (0.24) at +0.60 eV."]}, "run_times": {"this_property": ["Our DFT code, r²SCAN single point with density of states (8 atoms, 7×7×7 k-mesh, 2,366-point k-mesh for the density of states): 38 s on 16 vCPUs (AMD EPYC)."]}}